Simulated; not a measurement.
{"formula": "Mn2RhPt", "space_group": "I4/mmm", "property": "plasma frequency and Fermi velocity", "method": {"name": "r²SCAN", "program": "The DFT code and BoltzTraP2 26.3.1", "known_error": "In our tests on 28 metals, its plasma frequencies missed the measured ones by 13% in the median and were mostly too high, most of all in the magnets Fe and FeSn, at 1.7 and 2.6 times the measured."}, "notes": ["BoltzTraP2 interpolated the bands from 175 irreducible k-points. The sums over the Fermi surface are at 300 K, without spin–orbit coupling. The plasma frequency is Drude's, unscreened. All electrons are taken to have one mean free path λ, which isn't calculated. Correlations that make electrons heavier are left out.", "These are the figures of the magnetic order that is given, and can change much with that order.", "The remaining notes are on the crystal's structure and ground state.", "r²SCAN can give a metal moments that are too large, or that the real one lacks, and can choose the wrong order.", "r²SCAN's large moments on Mn made several metals' volumes over 5% too large in our tests."], "caution": "The crystal's structure or ground state is in some doubt; see the notes after the results.", "structure": {"cell": {"a": 3.955, "c": 7.262}, "sites": [["Mn", "4d", 0, 0.5, 0.25], ["Rh", "2a", 0, 0, 0], ["Pt", "2b", 0, 0, 0.5]], "relaxed_in": "r²SCAN", "starting_structure": "a calculated one from the Open Quantum Materials Database"}, "values": {"plasma_frequency_eV": 3.74, "rms_fermi_velocity_1e5_m_per_s": 2.63, "resistivity_times_mean_free_path_1e-16_ohm_m2": 10.4, "lowest_plasma_frequency_eV": 3.14, "highest_plasma_frequency_eV": 4.01, "resistivity_times_mean_free_path_along_best_axis_1e-16_ohm_m2": 9.11, "resistivity_times_mean_free_path_along_worst_axis_1e-16_ohm_m2": 14.3}, "ground_state": {"method": "r²SCAN", "program": "dft", "energy_above_hull_meV_per_atom": 2, "magnetic_order": "antiferromagnetic"}, "notes_on_the_results": {"notes": ["The plasma frequency is 4.01 eV in the ab plane and 3.14 along c, with a root mean square of 3.74. On their own k-mesh, these sums have 1.10 states per eV and atom at the Fermi level.", "The resistivity times λ is 9.11 × 10⁻¹⁶ Ω m² in the ab plane and 14.3 along c, with a harmonic mean of 10.4.", "The remaining notes are on the crystal's structure and ground state.", "The crystal's relaxation began in space group Fm-3m with 4 atoms in the primitive cell, and didn't keep that symmetry.", "Against the structure on which the magnetic orders were first compared, the lowest one's relaxation strains the crystal by up to 16.9%."]}, "run_times": {"this_property": ["r²SCAN single point with band energies, 3 runs (8 atoms, 810 k-points, spin-polarised): from 9 s (bands at 75 k-points) to 20 s (bands at 320 k-points) on 16 vCPUs (AMD EPYC), summing to 41 s.", "BoltzTraP2, band interpolation and Boltzmann transport, 2 runs (8 atoms, 18 bands): 8 s (75 irreducible k-points) and 9 s (175 irreducible k-points) on 4 vCPUs (Intel Xeon).", "Together these used 12 vCPU-minutes."]}}